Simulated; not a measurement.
{"formula": "CoMnAlO4", "space_group": "P4_122", "property": "altermagnetism and spin splitting", "method": {"name": "r²SCAN+U (U = 2.3 eV on Co and 1.7 eV on Mn)", "program": "dft", "known_error": "Its classing of a given order agreed with a second analysis for all 137 antiferromagnets in our tests, so it is as sure as the calculated order and structure."}, "notes": ["The remaining notes are on the crystal's structure and ground state.", "In our tests on oxides, the gap in r²SCAN with a U missed measured ones by 0.5 eV on average, and was about as often too wide as too narrow.", "r²SCAN+U can choose the wrong magnetic order, or give one to a crystal that really has none."], "caution": "The crystal's structure or ground state is in some doubt; see the notes after the results.", "structure": {"cell": {"a": 5.72, "c": 8.679}, "sites": [["Co", "4a", 0, 0.2435, 0], ["Mn", "4b", 0.5, 0.2416, 0], ["Al", "4c", 0.2589, 0.2589, 0.375], ["O", "8d", 0.0003, 0.2617, 0.7425], ["O", "8d", 0.2618, 0.4867, 0.0047]], "relaxed_in": "r²SCAN+U (U = 2.3 eV on Co and 1.7 eV on Mn)", "starting_structure": "a calculated one from the Open Quantum Materials Database"}, "values": {"is_altermagnet": false, "largest_spin_moment_within_a_sphere_μB": 3.36, "best_other_order_less_best_altermagnet_meV_per_magnetic_atom": -1.5}, "ground_state": {"method": "r²SCAN+U", "program": "dft", "energy_above_hull_meV_per_atom": 83, "magnetic_order": "antiferromagnetic"}, "notes_on_the_results": {"notes": ["In the calculated order, spins are opposed in half of the Co–Mn pairs at 2.86 Å and in half of the Co–Co pairs at 2.93 Å. The real crystal's pattern can be another.", "It isn't an altermagnet, since a translation takes one spin's atoms to the other's, which makes the two spins' bands the same at every k-point. Of the orders that were searched, the best altermagnet lies 1.5 meV per Co or Mn atom higher. That compares the best order of each sort on the structure and k-points of the search's rougher runs, and so leaves out what each gains by relaxing.", "The remaining notes are on the crystal's structure and ground state.", "In rougher runs, whose k-points may differ, another magnetic order lies only 1.5 meV per Co or Mn atom above the one that is given, and has a gap in r²SCAN+U that is about 0.4 eV narrower."]}}